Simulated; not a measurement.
{"formula": "TiFeRh6", "space_group": "P4/mmm", "property": "plasma frequency and Fermi velocity", "method": {"name": "r²SCAN", "program": "The DFT code and BoltzTraP2 26.3.1", "known_error": "In our tests on 28 metals, its plasma frequencies missed the measured ones by 13% in the median and were mostly too high, most of all in the magnets Fe and FeSn, at 1.7 and 2.6 times the measured."}, "notes": ["BoltzTraP2 interpolated the bands from 15950 irreducible k-points. The sums over the Fermi surface are at 300 K, without spin–orbit coupling, averaged over magnetic domains. The plasma frequency is Drude's, unscreened. All electrons are taken to have one mean free path λ, which isn't calculated. Correlations that make electrons heavier are left out.", "These are the figures of the magnetic order that is given, and can change much with that order.", "The remaining notes are on the crystal's structure and ground state.", "r²SCAN puts the magnetic metals Cr, Fe and Co too low in energy beside many of their compounds, so one that has been made can seem unstable, most of all where that element is among its competing phases.", "r²SCAN can give a metal moments that are too large, or that the real one lacks, and can choose the wrong order."], "values": {"plasma_frequency_eV": 4.3, "rms_fermi_velocity_1e5_m_per_s": 3.57, "resistivity_times_mean_free_path_1e-16_ohm_m2": 10.5, "lowest_plasma_frequency_eV": 4.17, "highest_plasma_frequency_eV": 4.55, "resistivity_times_mean_free_path_along_best_axis_1e-16_ohm_m2": 9.6, "resistivity_times_mean_free_path_along_worst_axis_1e-16_ohm_m2": 11.0}, "structure": {"cell": {"a": 5.371, "c": 3.803}, "sites": [["Ti", "1a", 0, 0, 0], ["Fe", "1c", 0.5, 0.5, 0], ["Rh", "2f", 0, 0.5, 0], ["Rh", "4k", 0.2528, 0.2528, 0.5]], "relaxed_in": "r²SCAN", "starting_structure": "a calculated one from the Alexandria database"}, "ground_state": {"method": "r²SCAN", "program": "dft", "energy_above_hull_meV_per_atom": 17, "magnetic_order": "antiferromagnetic"}, "notes_on_the_results": {"notes": ["The plasma frequency is 4.17 eV in the ab plane and 4.55 along c, with a root mean square of 4.30. On their own k-mesh, these sums have 0.76 states per eV and atom at the Fermi level.", "The resistivity times λ is 11.0 × 10⁻¹⁶ Ω m² in the ab plane and 9.60 along c, with a harmonic mean of 10.5."]}, "run_times": {"this_property": ["r²SCAN single point with band energies, 107 runs (16 atoms, 448 k-points, spin-polarised): from 36 s (bands at 70 k-points) to 96 s (bands at 286 k-points) on 16 vCPUs, summing to 2.1 h.", "BoltzTraP2, band interpolation and Boltzmann transport, 5 runs (16 atoms): from 7 s (32 bands, 70 irreducible k-points) to 82 s (36 bands, 2,862 irreducible k-points) on 4 vCPUs (AMD EPYC), summing to 2.1 min.", "BoltzTraP2, band interpolation and Boltzmann transport, 2 runs (16 atoms, 36 bands): 5.7 min (7,722 irreducible k-points) and 20 min (15,950 irreducible k-points) on 32 vCPUs.", "Together these used 47 vCPU-hours."]}}